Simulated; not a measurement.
{"formula": "Gd3SbO7", "space_group": "Cmcm", "property": "orbital make-up of the electronic states", "method": {"name": "r²SCAN, with Löwdin's projections of the states", "program": "our DFT code", "known_error": "In our tests on 61 crystals, our DFT code and VASP agreed within 0.05 eV on a centre and 1 point on a share nine times in ten, but another choice of orbitals often changes a share by 10 to 60% of itself, and typically moves a centre by 0.1 eV, or by 0.3 for an early metal's d and 0.7 for a metal's p."}, "notes": ["Our DFT code projects the states on free atoms' orbitals, made orthogonal by Löwdin's method, and our own script averages over energy, so counts and shares are approximate.", "A shell's centre is the mean energy of the middle 80% of its filled states, over all its element's atoms, and its marks are the means around their 10% and 90% points. Its count includes its share of the bonds, so a formally empty shell has one too.", "What a shell has below the lowest energy that is counted, as in the 2s bands of N, O and F, is left out, so its count can be short.", "r²SCAN puts Gd's filled 4f states about 3 eV too high, and its empty ones too low.", "Energies are from the valence-band top, and states are counted down to −12 eV, or −17 for Sb 5s. A shell may have gaps between its marks, so its centre is a mean and needn't be a level. Weight in a distant band can pull a mark far out, and the centre too.", "The shares of the highest filled and the lowest empty state are means over any states that are degenerate with them. Those within 0.3 eV can differ, since a flatter band nearby can outweigh that state.", "The rest of the states lies in shells that aren't named, such as most elements' outer s, or in no orbital, as between the atoms. Most metals' empty p shells aren't projected on, so their neighbours' counts and shares take in part of that weight.", "The d shell of Gd is wide enough to take in part of the neighbours' states, so its weight in the filled states can be too high.", "These states are calculated without spin–orbit coupling, which would split Gd 4f and Sb 5p.", "The remaining notes are on the crystal's structure and ground state.", "The gap in r²SCAN is typically 20 to 30% too narrow, by our tests.", "r²SCAN can choose the wrong magnetic order, or give one to a crystal that really has none."], "caution": "The crystal's structure or ground state is in some doubt; see the notes after the results.", "values": {"filled_shells": {"Gd 5d": {"electrons_per_atom": 1.1, "centre_eV": -2.51, "lower_mark_eV": -4.3, "upper_mark_eV": -1.1}, "Gd 4f": {"electrons_per_atom": 7.1, "centre_eV": -2.33, "lower_mark_eV": -2.9, "upper_mark_eV": -1.5}, "Sb 5s": {"electrons_per_atom": 0.7, "centre_eV": -8.0, "lower_mark_eV": -9.7, "upper_mark_eV": -5.4}, "Sb 5p": {"electrons_per_atom": 1.1, "centre_eV": -4.7, "lower_mark_eV": -6.4, "upper_mark_eV": -3.1}, "O 2p": {"electrons_per_atom": 4.9, "centre_eV": -2.18, "lower_mark_eV": -4.6, "upper_mark_eV": -0.7}}, "shares_within_0.3_eV_of_the_valence_band_top_percent": {"O 2p": 83, "Gd 4f": 11, "Gd 5d": 2, "the rest": 3}, "shares_within_0.3_eV_of_the_conduction_band_bottom_percent": {"Sb 5s": 28, "O 2p": 24, "Gd 5d": 12, "Gd 4f": 5, "the rest": 30}, "shares_of_the_highest_filled_state_percent": {"O 2p": 87, "Gd 4f": 9, "Gd 5d": 1, "the rest": 2}, "shares_of_the_lowest_empty_state_percent": {"Sb 5s": 27, "O 2p": 22, "Gd 5d": 11, "Gd 4f": 2, "the rest": 39}}, "structure": {"cell": {"a": 7.505, "b": 10.64, "c": 7.556}, "sites": [["Gd", "4a", 0, 0, 0], ["Gd", "8g", 0.2343, 0.2659, 0.25], ["Sb", "4b", 0, 0.5, 0], ["O", "4c", 0, 0.1364, 0.25], ["O", "4c", 0, 0.4351, 0.25], ["O", "4c", 0, 0.8706, 0.25], ["O", "16h", 0.1939, 0.3765, 0.5296]], "relaxed_in": "r²SCAN", "starting_structure": "a calculated one from the Materials Project"}, "ground_state": {"method": "r²SCAN", "program": "our DFT code", "energy_above_hull_meV_per_atom": 0, "magnetic_order": "antiferromagnetic", "kind_of_order_is_decided_in_this_method": false}, "notes_on_the_results": {"notes": ["The remaining notes are on the crystal's structure and ground state.", "The magnetic order is undecided, since the lowest states are too close to rank with confidence."]}, "run_times": {"this_property": ["Our DFT code, r²SCAN single point with density of states (22 atoms, 4×4×4 k-mesh, 648-point k-mesh for the density of states, spin-polarised): 4.5 min on 16 vCPUs (AMD EPYC)."]}}